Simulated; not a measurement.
{"formula": "TiFe3", "space_group": "Fm-3m", "property": "orbital make-up of the electronic states", "method": {"name": "r²SCAN, with Löwdin's projections of the states", "program": "our DFT code", "known_error": "In our tests on 61 crystals, our DFT code and VASP agreed within 0.05 eV on a centre and 1 point on a share nine times in ten, but another choice of orbitals often changes a share by 10 to 60% of itself, and typically moves a centre by 0.1 eV, or by 0.3 for an early metal's d and 0.7 for a metal's p."}, "notes": ["Our DFT code projects the states on free atoms' orbitals, made orthogonal by Löwdin's method, and our own script averages over energy, so counts and shares are approximate.", "A shell's centre is the mean energy of the middle 80% of its filled states, over all its element's atoms, and its marks are the means around their 10% and 90% points. Its count includes its share of the bonds, so a formally empty shell has one too.", "Energies are from the Fermi level, and states are counted down to −12 eV, or −17 for Ti 3d. A shell may have gaps between its marks, so its centre is a mean and needn't be a level. Weight in a distant band can pull a mark far out, and the centre too.", "Densities of states are of both spins, and are converged to about 5%, except beside narrow peaks and in dips. Those at the Fermi level are averaged over about 0.1 eV, so beside a steep edge they take in its tail.", "The rest of the states lies in shells that aren't named, such as most elements' outer s, or in no orbital, as between the atoms. Most metals' empty p shells aren't projected on, so their neighbours' counts and shares take in part of that weight.", "The remaining notes are on the crystal's structure and ground state.", "r²SCAN puts the magnetic metals Cr, Fe and Co too low in energy beside many of their compounds, so one that has been made can seem unstable, most of all where that element is among its competing phases.", "r²SCAN can give a metal moments that are too large, or that the real one lacks, and can choose the wrong order."], "values": {"filled_shells": {"Ti 3d": {"electrons_per_atom": 3.0, "centre_eV": -2.08, "lower_mark_eV": -4.2, "upper_mark_eV": -0.5}, "Fe 3d": {"electrons_per_atom": 6.8, "centre_eV": -2.27, "lower_mark_eV": -4.0, "upper_mark_eV": -0.7}}, "states_at_the_fermi_level_per_eV_per_atom": 0.66, "mean_states_per_eV_per_atom_in_ranges_from_the_fermi_level": {"−1.5 to 0 eV": 1.44, "−0.3 to 0 eV": 0.81, "0 to 0.3 eV": 0.48, "0 to 1.5 eV": 0.61}, "shares_at_the_fermi_level_percent": {"Fe 3d": 66, "Ti 3d": 18, "the rest": 16}, "states_at_the_fermi_level_per_eV_per_atom_of_its_element": {"Ti 3d": 0.48, "Fe 3d": 0.57}}, "structure": {"cell": {"a": 5.837}, "sites": [["Ti", "4a", 0, 0, 0], ["Fe", "4b", 0.5, 0.5, 0.5], ["Fe", "8c", 0.25, 0.25, 0.25]], "relaxed_in": "r²SCAN", "starting_structure": "a calculated one from the Open Quantum Materials Database"}, "ground_state": {"method": "r²SCAN", "program": "our DFT code", "energy_above_hull_meV_per_atom": 47, "magnetic_order": "ferrimagnetic"}, "notes_on_the_results": {"notes": ["Within 1.5 eV of the Fermi level the density of states, per eV and atom and averaged over about 0.1 eV, is highest (2.87) at −1.35 eV. It stays above half of that from −1.88 to −1.12 eV, which reaches beyond those 1.5 eV. Within 1.5 eV of the Fermi level it is lowest (0.45) at +0.20 eV."]}, "run_times": {"this_property": ["Our DFT code, r²SCAN single point with density of states (4 atoms, 11×11×11 k-mesh, 19×19×19 k-mesh for the density of states, spin-polarised): 65 s on 4 vCPUs (Intel Xeon)."]}}